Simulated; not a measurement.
{"formula": "SrNbF7", "space_group": "P2_1/m", "property": "band gap", "method": {"name": "HSE06, without phonons or spin–orbit coupling, but for the values that name the coupling", "program": "dft", "known_error": "We have no test on such crystals, and in our tests on other compounds of early transition metals HSE06 was usually wider than the measured gap, mostly an edge of absorption, by 0.4 to 1.0 eV."}, "notes": ["HSE06's band edges were sought on its k-mesh, at points where the ground state's bands lie at or near their edges, and where its own levels pointed to a narrower gap. So a place that symmetry doesn't fix is usually taken from those bands, and is only rough.", "Coordinates of k are in the reciprocal axes of the conventional cell."], "values": {"band_gap_eV": 6.88, "gap_type": "indirect", "valence_top_at": "Γ", "conduction_bottom_at": "near k = (0.5, 0.27, −0.5)", "least_direct_gap_eV": 6.96, "least_direct_gap_at": "Γ", "band_gap_with_spin_orbit_eV": 6.88}, "structure": {"cell": {"a": 4.872, "b": 7.216, "c": 6.716, "beta": 94.32}, "sites": [["Sr", "2e", 0.0312, 0.25, 0.3193], ["Nb", "2e", 0.4642, 0.25, 0.783], ["F", "2e", 0.1667, 0.25, 0.9546], ["F", "2e", 0.5812, 0.25, 0.5055], ["F", "2e", 0.6491, 0.25, 0.0525], ["F", "4f", 0.1908, 0.0756, 0.6418], ["F", "4f", 0.325, 0.5267, 0.2153]], "relaxed_in": "r²SCAN", "starting_structure": "a calculated one from the Open Quantum Materials Database"}, "ground_state": {"method": "r²SCAN", "program": "dft", "energy_above_hull_meV_per_atom": 0, "band_gap_eV": 5.35, "magnetic_order": "none"}, "notes_on_the_results": {"notes": ["Spin–orbit coupling doesn't change the gap in r²SCAN on this structure, and so is taken not to change HSE06's."]}, "run_times": {"this_property": ["HSE06 single point with band energies (18 atoms, 24 k-points, bands at 7 k-points): 12 s on 16 vCPUs (AMD EPYC).", "r²SCAN+SOC single point with band energies (18 atoms, 40 k-points, with a search for the band edges over many further k-points): 11 s on 16 vCPUs (AMD EPYC).", "Together these used 6.1 vCPU-minutes.", "Of these, the runs added for a study of the band edges with spin–orbit coupling (methods run: r²SCAN+SOC) used 2.9 vCPU-minutes.", "A calculation may also rest on runs that weren't added for it."]}}